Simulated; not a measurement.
{"formula": "La4Ni3O10", "space_group": "I4/mmm", "property": "surface energy and work function", "of": {"face": "(1 0 3)", "terminations": ["NiO, with O at 0.23 Å beneath it as cut", "O, with NiO at 0.30 Å beneath it as cut"]}, "method": {"name": "r²SCAN on a slab", "program": "dft", "known_error": "In our r²SCAN tests on four faces of Fe and Ni, work functions were 0.25 to 1.0 eV too low, and Fe's mean surface energy matched measurement; other magnets' are untested."}, "notes": ["The surface stress is rough: in our test on one face of a metal, it went from 0.8 to 1.9 N/m with the mesh and the thickness.", "The moments are sizes, for each element's outermost atoms, however deep those lie. Each is within a sphere whose radius is about 0.4 of its atom's shortest bond, so a change in that bond at the face changes the value by that alone.", "The cut breaks 27.7 La–O (2.53 to 2.78 Å) and 8.6 Ni–O (1.91 to 2.17 Å) bonds per nm², for the two new faces together.", "The slab's two sides differ, so its energy and stress are their means, and any pair of numbers is in the order of the terminations.", "In r²SCAN+U (U = 2.4 eV on Ni) the crystal is a metal. Here it's relaxed and cut without the U, since our slabs can't be started from the orbitals that it fills with one. The slab's d or f electrons may still have settled in other orbitals than the crystal's, which isn't checked directly.", "The slab's atoms weren't shaken in DFT, so any distortion that orders the orbitals at the face may have been missed. In our tests with a U on six faces whose ions have a choice of orbitals, shaking lowered two surface energies, by 12 and 23%.", "The slab is bare and stoichiometric. A learned potential (PET-OMat) chose its cut and starting positions, from which r²SCAN relaxed it, with its middle held. A reconstruction may have been missed, and no other thickness was tried.", "The remaining notes are on the crystal's structure and ground state.", "A measured crystal that otherwise matches it is reported with a distortion to a lower symmetry, which the calculated one lacks.", "A real form can lie above another if it is made at high pressure or temperature. DFT can also misrank two forms, as r²SCAN puts rutile above anatase, and hcp Co above bcc.", "Without a U, r²SCAN can turn an insulating oxide or halide with moments into a metal.", "r²SCAN can give a metal moments that are too large, or that the real one lacks, and can choose the wrong order."], "caution": "Some of these results are doubtful; see the notes after them.", "structure": {"cell": {"a": 3.83, "c": 27.941}, "sites": [["La", "4e", 0, 0, 0.3018], ["La", "4e", 0, 0, 0.433], ["Ni", "2a", 0, 0, 0], ["Ni", "4e", 0, 0, 0.1393], ["O", "4c", 0, 0.5, 0], ["O", "4e", 0, 0, 0.0681], ["O", "4e", 0, 0, 0.2163], ["O", "8g", 0, 0.5, 0.1389]], "relaxed_in": "r²SCAN", "starting_structure": "a calculated one from the Materials Project", "slab": {"atoms": 51, "thickness_A": 10.6, "surface_cell": {"a": 3.83, "b": 15.23, "gamma": 97.2}}}, "values": {"mean_surface_energy_J_per_m2": 1.36, "work_function_eV": [3.69, 4.72], "mean_tensile_surface_stress_averaged_over_directions_N_per_m": 0.9, "outer_atoms_move_out_from_slab_middle_A": [{"Ni": 0.01, "O": 0.16}, {"O": -0.21}], "moment_within_spheres_of_topmost_atoms_μB": [{"Ni": 1.42}, {"Ni": 1.44}], "their_moment_within_spheres_in_the_crystal_μB": [{"Ni": 1.28}, {"Ni": 1.25}]}, "ground_state": {"method": "r²SCAN", "program": "dft", "energy_above_hull_meV_per_atom": 10, "magnetic_order": "ferrimagnetic", "kind_of_order_is_decided_in_this_method": false}, "notes_on_the_results": {"notes": ["The final run leaves forces of up to 0.32 eV/Å, so the slab isn't fully relaxed.", "The slab was started in the crystal's magnetic order, and no other was tried, but the spins of some Ni atoms near a face turned over.", "Another cut of this face gives 1.38 J/m², as the mean of its two sides.", "The remaining notes are on the crystal's structure and ground state.", "The crystal lies 10 meV per atom above another structure of this formula, a measured one (COD 1521522) in space group Cmce.", "The magnetic order is undecided, since most of the net moment is that of Ni spins, alone or in chains or layers, on which the other spins' couplings largely cancel, and no order was obtained that differs only in that these alternate.", "The Ni ions lie on a symmetry axis and, by a rough count from the net moment, may have their d level partly filled, and no run started from a Jahn–Teller distortion that alternates from ion to ion. So r²SCAN could have missed a gap that needs such a distortion, or an order of the orbitals or charges.", "In its magnetic order, a distortion shifts atoms by up to 0.02 Å, which is averaged out in the structure that is given."]}, "run_times": {"this_property": ["The learned potential PET-OMat, first guess at the structure, which DFT may not use (17 atoms): 10 s on 4 vCPUs (Intel Xeon).", "The learned potential PET-OMat, screening and relaxations of candidate slabs, 5 runs: from 63 s (at most 96 atoms, 1 face) to 5.8 min (at most 96 atoms, 10 faces) on 16 vCPUs, summing to 12 min.", "r²SCAN relaxation in a fixed cell, 6 runs (spin-polarised, cell with vacuum): from 2.3 min (17 atoms, 100 k-points, 5 steps) to 54 min (51 atoms, 30 k-points, 11 steps) on 16 vCPUs (AMD EPYC), summing to 3.3 h.", "r²SCAN single point, 8 runs (spin-polarised): from 63 s (17 atoms, 225 k-points, cell with vacuum) to 38 min (51 atoms, 60 k-points, cell with vacuum) on 16 vCPUs, summing to 2.2 h.", "r²SCAN single point (51 atoms, 60 k-points, spin-polarised, cell with vacuum): 75 min on 32 vCPUs (Intel Xeon).", "r²SCAN single point, with its SCF unconverged (51 atoms, 60 k-points, spin-polarised, cell with vacuum): 61 min on 16 vCPUs (AMD EPYC).", "Together these used 147 vCPU-hours.", "These runs were for 6 cuts of its faces together."]}}